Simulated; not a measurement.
{"formula": "Y4MgGa12", "space_group": "Im-3m", "property": "Bader charges", "method": {"name": "r²SCAN, with Bader's analysis of the density", "program": "our DFT code", "known_error": "In our tests on over 100 crystals, our DFT code's and VASP's mean charges of an element differed by 0.01 e in the median, and by about 0.3 e at most, in perchlorates, where our DFT code's match a calculation with all the electrons."}, "notes": ["Sites are numbered by element in the order of the structure's list, and are given only where an element's atoms differ by 0.05 e or more.", "A Bader charge is not an oxidation state: in a salt it's usually smaller, and in an alloy it also counts how the atoms share the space.", "Our own script averages the atoms' charges, and gives any maximum of the density on a bond between two like atoms of a non-metal or metalloid to those atoms.", "Electrons between the atoms, as in an electride, count as an atom's unless the density has a maximum there."], "structure": {"cell": {"a": 8.706}, "sites": [["Y", "8c", 0.25, 0.25, 0.25], ["Mg", "2a", 0, 0, 0], ["Ga", "12d", 0.25, 0, 0.5], ["Ga", "12e", 0.316, 0, 0]], "relaxed_in": "r²SCAN", "starting_structure": "a calculated one from the Alexandria database"}, "values": {"mean_charges_e": {"Y": 1.58, "Mg": 1.54, "Ga": -0.66}, "charges_of_unlike_sites_e": {"Ga1": -0.5, "Ga2": -0.81}, "mean_basin_volumes_Å3": {"Y": 16.2, "Mg": 6.5, "Ga": 21.5}}, "ground_state": {"method": "r²SCAN", "program": "our DFT code", "energy_above_hull_meV_per_atom": 46, "magnetic_order": "none"}, "run_times": {"this_property": ["Our DFT code, r²SCAN single point with Bader charges (17 atoms, 7×7×7 k-mesh): 40 s on 4 vCPUs (AMD EPYC)."]}}